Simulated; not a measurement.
{"formula": "Na2MnPuS4", "space_group": "P2/m", "property": "refractive index and optical absorption", "method": {"name": "r²SCAN by independent particles, moved to HSE06's gap, without excitons, local fields, phonons or spin–orbit coupling", "program": "dft", "known_error": "We have no test on magnets, and in our tests on 54 other crystals with direct gaps over 1.2 eV, it missed the refractive index measured below the gap by 3% on average."}, "notes": ["Spin–orbit coupling, which is left out, splits a partly filled f shell, and may change the gap and this spectrum markedly.", "HSE06 can hold up moments and open a false gap in a compound that is really a metal, as many with one d electron or a mixed valence are.", "The onsets share the error of HSE06's gap. We have no test on such magnets, and in our tests on four magnetic dioxides of actinides HSE06 missed the measured gap by 0.3 eV on average.", "The remaining notes are on the crystal's structure and ground state.", "A partly filled 5f shell has several states in r²SCAN, and a calculation can end in one that is up to 0.1 eV per atom above the lowest, with another gap and another ranking of the magnetic orders.", "r²SCAN puts the filled 5f levels of plutonium too high and the empty ones too low, so the real gap may be much wider than r²SCAN's.", "r²SCAN can choose the wrong magnetic order, or give one to a crystal that really has none."], "caution": "Some of these results are doubtful; see the notes after them.", "structure": {"cell": {"a": 6.56, "b": 3.933, "c": 6.963, "beta": 108.51}, "sites": [["Na", "1a", 0, 0, 0], ["Na", "1e", 0.5, 0.5, 0], ["Mn", "1f", 0, 0.5, 0.5], ["Pu", "1g", 0.5, 0, 0.5], ["S", "2m", 0.2348, 0, 0.7186], ["S", "2n", 0.2515, 0.5, 0.2742]], "relaxed_in": "r²SCAN", "starting_structure": "a calculated one from the Alexandria database"}, "values": {"refractive_index_at_long_wavelengths": 2.52, "electronic_permittivity": 6.34, "refractive_index_at_589_nm": 2.35, "refractive_index_at_589_nm_by_polarisation": {"at 7° from a": 2.18, "nearly perpendicular to the ab plane": 2.32, "along b": 2.54}, "birefringence_at_long_wavelengths": 0.481, "birefringence_at_589_nm": 0.359, "abbe_number": null, "onset_of_direct_absorption_at_1_per_μm_eV": 1.43, "onset_above_band_gap_eV": 0.14, "onset_of_direct_absorption_at_10_per_μm_eV": 1.54, "direct_absorption_at_589_nm_per_μm": 1.3, "efficiency_of_an_ideal_solar_cell_0.5_μm_thick_by_direct_absorption_percent": 28.0}, "ground_state": {"method": "r²SCAN", "program": "dft", "energy_above_hull_meV_per_atom": 28, "magnetic_order": "antiferromagnetic"}, "notes_on_the_results": {"notes": ["Every transition is moved up by 0.87 eV, which makes the least direct gap 1.33 eV, as in HSE06. The band gap in HSE06 is 1.29 eV, and without phonons nothing is absorbed between the two.", "The transition across r²SCAN's least direct gap is forbidden or nearly so: its Kane energy 2|p|²/m is under 0.01 eV. No transition at that point up to 3.0 eV higher has a mean Kane energy of 1 eV.", "The polarisations' onsets lie close together: their spread, from where one reaches 1 per μm to where all do, is 0.06 eV.", "Up to 8 eV, the mean ε₂, smoothed by 0.1 eV, has peaks of 4.0 at 1.6 eV, 5.0 at 4.0 eV, 5.0 at 4.9 eV and 4.7 at 6.1 eV.", "Light of 589 nm lies above the direct gap, so the index there is the real part of a complex one, which we haven't tested and which can change fast with the wavelength. The mean index rises by 0.5996 from 656 to 486 nm, for an Abbe number of 2.3, which doesn't count, since the crystal absorbs at or near those wavelengths.", "Sunlight (AM1.5G) offers 36.1 mA/cm² above the band gap of 1.29 eV, of which a film 500 nm thick on a mirror, with no reflection at its front, absorbs 30.7. With only the radiative loss of a perfect absorber with that gap, a film's efficiency would be 28.0%. That is as uncertain as the absorption near the edge.", "The shift exceeds the gap that it corrects, so the strength of the absorption near the edge is uncertain. Where that absorption is strong, the index is uncertain too, even at long wavelengths. In a magnet one shift for all transitions is crude, and those within an ion's own shell, which colour many such crystals, are missing. Its magnetic order, with its orbitals, has less symmetry than the given structure, and so adds to any difference between polarisations. Domains, or warmth, would average that part out. With Pu, spin–orbit coupling could lower the edge by anything from almost nothing to about 1.2 eV, and no value from this spectrum is corrected for that. If p, d or f levels of Pu form a band edge, spin–orbit coupling mixes them, which can brighten a weak or forbidden transition, though not one that parity forbids. r²SCAN misplaces the f levels of Pu, so the transitions from or to them are unreliable.", "The remaining notes are on the crystal's structure and ground state.", "The ground state's moments on plutonium are the spins alone, without the orbital moments that spin–orbit coupling brings. The real moments on plutonium, and their order, may be quite different, or they may vanish.", "In its magnetic order, a distortion shifts atoms by up to 0.03 Å, which is averaged out in the structure that is given."]}, "run_times": {"this_property": ["HSE06 single point with band energies, 2 runs (16 atoms, 24 k-points, bands at 9 k-points, spin-polarised): 9.7 to 14 min each on 16 vCPUs (Intel Xeon).", "PBEsol+U single point, 2 runs (16 atoms, 8 k-points, spin-polarised): 26 to 42 s each on 4 vCPUs (Intel Xeon).", "PBEsol+U search for the lowest filling of the orbitals (16 atoms, 8 k-points, spin-polarised, light settings): 3.1 min on 4 vCPUs (Intel Xeon).", "r²SCAN single point with independent-particle optics, 2 runs (16 atoms, 320 k-points, spin-polarised): 3.9 min (1 k-point for the optics, 54 empty bands) and 48 min (99 empty bands, k·p interpolation between the k-points) on 16 vCPUs (Intel Xeon).", "Together these used 21 vCPU-hours."]}}